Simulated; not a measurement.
{"formula": "CaPtSi", "space_group": "Pnma", "property": "surface energy and work function", "of": {"face": "(0 0 1)", "termination": "Ca, with Pt at 1.54 Å beneath it as cut"}, "method": {"name": "r²SCAN on a slab", "program": "dft", "known_error": "In our r²SCAN tests, work functions were 0.2 eV too low on average and up to 0.7 (37 faces of 16 crystals), and five elements' mean surface energies within 21% of measurement; compounds' are untested."}, "notes": ["The surface stress is rough: in our test on one face of a metal, it went from 0.8 to 1.9 N/m with the mesh and the thickness.", "The cut isn't flat, but goes round some atoms.", "The cut breaks 19.3 Ca–Pt (2.99 to 3.20 Å), 19.3 Ca–Si (3.07 to 3.25 Å), 12.9 Ca–Ca (3.47 Å) and 6.4 Pt–Si (2.50 Å) bonds per nm², for the two new faces together.", "The slab is bare and stoichiometric. A learned potential (PET-OMat) chose its cut and starting positions, from which r²SCAN relaxed it. A reconstruction may have been missed, and no other thickness was tried.", "The values leave out spin–orbit coupling.", "The remaining notes are on the crystal's structure and ground state.", "A real form can lie above another if it is made at high pressure or temperature. DFT can also misrank two forms, as r²SCAN puts rutile above anatase, and hcp Co above bcc."], "values": {"surface_energy_J_per_m2": 1.34, "work_function_eV": 2.12, "tensile_surface_stress_averaged_over_directions_N_per_m": 0.0, "outer_atoms_move_out_from_slab_middle_A": {"Ca": -0.13}}, "structure": {"cell": {"a": 7.144, "b": 4.355, "c": 7.184}, "sites": [["Ca", "4c", 0.0061, 0.25, 0.1882], ["Pt", "4c", 0.3099, 0.25, 0.9027], ["Si", "4c", 0.1738, 0.25, 0.5821]], "relaxed_in": "r²SCAN", "starting_structure": "a calculated one from the Materials Project", "slab": {"atoms": 24, "thickness_A": 14.4, "surface_cell": {"a": 4.35, "b": 7.14, "gamma": 90.0}}}, "ground_state": {"method": "r²SCAN", "program": "dft", "energy_above_hull_meV_per_atom": 61, "magnetic_order": "none"}, "notes_on_the_results": {"notes": ["Another cut of this face gives 1.25 J/m².", "The remaining notes are on the crystal's structure and ground state.", "The crystal lies 61 meV per atom above another structure of this formula, one from the Materials Project in space group P2_13."]}, "run_times": {"this_property": ["The learned potential PET-OMat, first guess at the structure, which DFT may not use (12 atoms): 8 s on 4 vCPUs (Intel Xeon).", "The learned potential PET-OMat, screening and relaxations of candidate slabs, 3 runs (at most 112 atoms): from 45 s (1 face) to 3.6 min (14 faces) on 16 vCPUs (Intel Xeon), summing to 5.1 min.", "r²SCAN relaxation in a fixed cell, 5 runs (cell with vacuum): from 29 s (24 atoms, 54 k-points, 6 steps) to 61 s (48 atoms, 27 k-points, 5 steps) on 16 vCPUs, summing to 3.7 min.", "r²SCAN single point, 9 runs: from 11 s (12 atoms, 1,040 k-points) to 61 s (24 atoms, 104 k-points, cell with vacuum) on 16 vCPUs, summing to 5.7 min.", "Together these used 3.9 vCPU-hours.", "These runs were for 5 cuts of its faces together."]}}